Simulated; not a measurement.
{"formula": "CrRe2O8", "space_group": "C2/m", "property": "refractive index and optical absorption", "method": {"name": "r²SCAN+U+rVV10 by independent particles, moved to HSE06's gap, without excitons, local fields, phonons or spin–orbit coupling", "program": "dft", "known_error": "We have no test on magnets, and in our tests on 54 other crystals with direct gaps over 1.2 eV, it missed the refractive index measured below the gap by 3% on average."}, "notes": ["HSE06 can hold up moments and open a false gap in a compound that is really a metal, as many with one d electron or a mixed valence are.", "The onsets share the error of HSE06's gap. In our tests on 44 magnetic insulators of 3d metals, HSE06 missed the measured gap, mostly an edge of absorption, by 0.7 eV on average, and was usually too wide.", "The remaining notes are on the crystal's structure and ground state.", "In our tests on oxides, the gap in r²SCAN with a U missed measured ones by 0.5 eV on average, and was about as often too wide as too narrow.", "r²SCAN+U+rVV10 can choose the wrong magnetic order, or give one to a crystal that really has none.", "With a U, an order of the d orbitals can distort a crystal far more than it really does."], "caution": "Some of these results are doubtful; see the notes after them.", "structure": {"cell": {"a": 9.564, "b": 5.822, "c": 5.292, "beta": 92.17}, "sites": [["Cr", "2a", 0, 0, 0], ["Re", "4i", 0.3411, 0, 0.3117], ["O", "4i", 0.1598, 0, 0.2956], ["O", "4i", 0.3842, 0, 0.6313], ["O", "8j", 0.1091, 0.2435, 0.8316]], "relaxed_in": "r²SCAN+U+rVV10 (U = 1 eV on Cr)", "starting_structure": "a calculated one, made by putting other elements into a structure from the Materials Project or the Crystallography Open Database and relaxing it with the learned potential PET-OMat"}, "values": {"refractive_index_at_long_wavelengths": 2.67, "electronic_permittivity": 7.44, "refractive_index_at_589_nm": 1.69, "refractive_index_at_589_nm_by_polarisation": {"at 30° from a": 0.52, "at 28° from c": 2.22, "along b": 2.34}, "birefringence_at_long_wavelengths": 1.192, "birefringence_at_589_nm": 1.828, "abbe_number": null, "onset_of_direct_absorption_at_1_per_μm_eV": 1.18, "onset_above_band_gap_eV": 0.11, "onset_of_direct_absorption_at_10_per_μm_eV": 1.36, "direct_absorption_at_589_nm_per_μm": 17, "efficiency_of_an_ideal_solar_cell_0.5_μm_thick_by_direct_absorption_percent": 26.5}, "ground_state": {"method": "r²SCAN+U+rVV10", "program": "dft", "energy_above_hull_meV_per_atom": 70, "magnetic_order": "antiferromagnetic"}, "notes_on_the_results": {"notes": ["Every transition is moved up by 0.67 eV, which makes the least direct gap 1.18 eV, as in HSE06. The band gap in HSE06 is 1.07 eV, and without phonons nothing is absorbed between the two.", "The transition across r²SCAN+U+rVV10's least direct gap is weak: its Kane energy 2|p|²/m is 0.35 eV, as a mean over polarisations. No transition at that point up to 3.0 eV higher has a mean Kane energy of 1 eV.", "Some polarisation reaches 1 per μm at 1.18 eV, and at 1.59 eV all of them do, a spread of 0.41 eV. The first polarisation lies at 17° from a and the last at 23° from c, 82° apart.", "Up to 8 eV, the mean ε₂, smoothed by 0.1 eV, has peaks of 11 at 1.6 eV, 4.6 at 3.8 eV and 8.5 at 5.6 eV.", "Light of 589 nm lies above the direct gap, so the index there is the real part of a complex one, which we haven't tested and which can change fast with the wavelength. The mean index rises by 0.0098 from 656 to 486 nm, for an Abbe number of 70.6, which doesn't count, since the crystal absorbs at or near those wavelengths.", "The mean indices, the absorption, its onsets and the efficiency are from n and k averaged over the three principal polarisations, whose permittivities are the eigenvalues of the complex tensor. The electronic permittivity is the mean of those eigenvalues in the static limit, and so needn't be the mean index squared. At 589 nm the three polarisations have indices of 0.52, 2.22 and 2.34, and coefficients 4πk/λ of 46, 1.5 and 1.9 per μm. The onsets that are given for single polarisations are for linear ones, which needn't be these. Where the polarisations differ much, a real film or powder can be far from their mean, depending on its grains' size and orientation. For the first polarisation, ε₁ is negative, and a flat face would reflect 71% of the light, so the coefficient says how fast light dies away inside the crystal, and not how much of a beam is absorbed. Strong transitions at lower photon energies push at least one polarisation's ε₁ near or below zero there. Local fields and those transitions' lifetimes would move and weaken that resonance, so the values at this wavelength are only rough.", "Sunlight (AM1.5G) offers 44.8 mA/cm² above the band gap of 1.07 eV, of which a film 500 nm thick on a mirror, with no reflection at its front, absorbs 37.1 by direct transitions. With only the radiative loss of a perfect absorber with that gap, a film's efficiency would be 26.5%. That is as uncertain as the absorption near the edge.", "The shift exceeds the gap that it corrects, so the strength of the absorption near the edge is uncertain. Where that absorption is strong, the index is uncertain too, even at long wavelengths. In a magnet one shift for all transitions is crude, and those within an ion's own shell, which colour many such crystals, are missing. Local fields would lower the index and the absorption most for light polarised perpendicular to its layers. In our tests on four layered semiconductors, that index less the one within the layers was 0.2 to 0.6 too high, so a large birefringence may be half the real one, and a small one many times too small or of the wrong sign. If p, d or f levels of Re form a band edge, spin–orbit coupling mixes them, which can brighten a weak or forbidden transition, though not one that parity forbids, and can shrink the spread between polarisations.", "The remaining notes are on the crystal's structure and ground state.", "The crystal's relaxation began in space group P-3m1 with 11 atoms in the primitive cell, and didn't keep that symmetry."]}, "run_times": {"this_property": ["HSE06 single point with band energies (22 atoms, 30 k-points, bands at 6 k-points, spin-polarised): 46 s on 16 vCPUs (AMD EPYC).", "r²SCAN+U+rVV10 single point with independent-particle optics (22 atoms, 144 k-points, 187 bands, k·p interpolation between the k-points, spin-polarised): 72 s on 16 vCPUs (AMD EPYC).", "r²SCAN+U+rVV10 single point with independent-particle optics (22 atoms, 144 k-points, 1 k-point for the optics, 59 empty bands, spin-polarised): 47 s on 16 vCPUs (Intel Xeon).", "Together these used 44 vCPU-minutes."]}}